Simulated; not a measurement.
{"series": "The ions of Ti(CF3)₄₋ₙClₙ, in the gas", "what_changes": "the number of CF3 ligands that Cl replaces, n", "about": "These values are gathered from the members' own records, and the series may have further members that aren't given here. A pair of members is compared in the methods that have both. The methods disagree on it if two put it in opposite orders, each by more than any stated margin, and it's otherwise too close to tell if one is within that margin. Signs are counted likewise. A percentage is null where the mean size is within the margin. Agreement between methods doesn't show that they're right.", "quantities": [{"quantity": "the vertical ionisation energy, in eV", "methods_and_checks": ["Single points in PySCF, in a triple-zeta basis with diffuse functions (quadruple zeta for CCSD(T)), on ωB97X-D3(BJ) structures, with a shared spin–orbit shift and, unless the value is vertical, zero-point energy. A member may never have been made. The check that follows covers only the members that are marked as within it. On 24 measured vertical ionisation energies of transition metals' compounds (d⁰ and d¹⁰ halides and oxides, metallocenes and two carbonyls), ωB97M-V is off by a mean of 0.22 eV (2.3%), which passes the limit of 5% that was set beforehand, as do its trends."], "members": [{"member": "Ti(CF3)4", "note": "ωB97M-V probably spreads the hole over the fluorines too widely. For 112 smaller fluorides where r²SCAN is similarly low, its vertical ionisation energy was a median 0.31 eV (2%) below CCSD(T)'s, and mostly 0.1 to 0.5 eV. In the reference determinant of B2GP-PLYP-D3(BJ), Ti(CF3)4⁺ at the neutral's structure is a mixture of spins (⟨S²⟩ is 1.20, against 0.75 for a pure doublet), which makes B2GP-PLYP-D3(BJ) less sure.", "ωB97M-V": 11.62, "PBE0-D3(BJ)": 11.23, "r²SCAN-D4": 10.68, "B2GP-PLYP-D3(BJ)": 11.9}, {"member": "Ti(CF3)Cl3", "ωB97M-V": 11.32, "PBE0-D3(BJ)": 11.12, "r²SCAN-D4": 10.84, "B2GP-PLYP-D3(BJ)": 11.13}, {"member": "TiCl4", "note": "It's within the check.", "ωB97M-V": 11.83, "PBE0-D3(BJ)": 11.47, "r²SCAN-D4": 11.17, "B2GP-PLYP-D3(BJ)": 11.67, "CCSD(T)": 11.81}], "agreement": {"margin": 0.05, "all methods": {"on_each_member's_sign": {"agree": 3, "disagree": 0}, "on_each_pair's_order": {"agree": 1, "disagree": 2}}, "PBE0-D3(BJ) against ωB97M-V": {"on_each_member's_sign": {"agree": 3, "disagree": 0}, "on_each_pair's_order": {"agree": 3, "disagree": 0}, "mean_difference": -0.317, "mean_absolute_difference_as_percent_of_the_mean_size": 2.7, "mean_absolute_difference_in_changes_between_members_as_percent_of_their_mean_size": 37.3}, "r²SCAN-D4 against ωB97M-V": {"on_each_member's_sign": {"agree": 3, "disagree": 0}, "on_each_pair's_order": {"agree": 2, "disagree": 1}, "mean_difference": -0.693, "mean_absolute_difference_as_percent_of_the_mean_size": 6.0, "mean_absolute_difference_in_changes_between_members_as_percent_of_their_mean_size": 90.2}, "B2GP-PLYP-D3(BJ) against ωB97M-V": {"on_each_member's_sign": {"agree": 3, "disagree": 0}, "on_each_pair's_order": {"agree": 2, "disagree": 1}, "mean_difference": -0.0233, "mean_absolute_difference_as_percent_of_the_mean_size": 1.8, "mean_absolute_difference_in_changes_between_members_as_percent_of_their_mean_size": 92.2}}}, {"quantity": "the adiabatic ionisation energy, in eV", "methods_and_checks": ["Single points in PySCF, in a triple-zeta basis with diffuse functions (quadruple zeta for CCSD(T)), on ωB97X-D3(BJ) structures, with a shared spin–orbit shift and, unless the value is vertical, zero-point energy. A member may never have been made. Each ion has the lowest form that any start reached. Other isomers weren't searched for, and may lie lower. The check that follows covers only the members that are marked as within it. On 23 measured adiabatic ionisation energies of transition metals' compounds (small oxides, carbonyls, Cp compounds and three monofluorides), ωB97M-V is off by a mean of 0.22 eV (2.9%), which passes the limit of 5% that was set beforehand, as do its trends."], "members": [{"member": "Ti(CF3)4", "note": "Ti(CF3)4⁺ has 2 stretched or broken Ti–C bonds (3.48, 3.92 Å), 2 stretched or broken C–F bonds (2.89, 3.24 Å), 2 new Ti–F contacts at a bonding distance (1.75 Å) and 1 new C–C contact at a bonding distance (1.56 Å). Without the long bonds, its pieces are C2F6Ti (Hirshfeld charge +0.72) and C2F6 (Hirshfeld charge +0.27). DFT tends to favour such a sharing of the charge falsely. So this value isn't comparable with an intact ion's.", "ωB97M-V": 4.04, "PBE0-D3(BJ)": 4.37, "r²SCAN-D4": 4.22, "B2GP-PLYP-D3(BJ)": 4.2}, {"member": "Ti(CF3)Cl3", "note": "Ti(CF3)Cl3⁺ has 1 stretched or broken C–F bond (2.88 Å) and 1 new Ti–F contact at a bonding distance (1.71 Å). So this value isn't comparable with an intact ion's.", "ωB97M-V": 10.15, "PBE0-D3(BJ)": 10.1, "r²SCAN-D4": 9.98, "B2GP-PLYP-D3(BJ)": 10.16}, {"member": "TiCl4", "ωB97M-V": 11.32, "PBE0-D3(BJ)": 11.15, "r²SCAN-D4": 11.11, "B2GP-PLYP-D3(BJ)": 11.29, "CCSD(T)": 11.39}], "agreement": {"margin": 0.05, "all methods": {"on_each_member's_sign": {"agree": 3, "disagree": 0}, "on_each_pair's_order": {"agree": 3, "disagree": 0}}, "PBE0-D3(BJ) against ωB97M-V": {"on_each_member's_sign": {"agree": 3, "disagree": 0}, "on_each_pair's_order": {"agree": 3, "disagree": 0}, "mean_difference": 0.0367, "mean_absolute_difference_as_percent_of_the_mean_size": 2.2, "mean_absolute_difference_in_changes_between_members_as_percent_of_their_mean_size": 6.9}, "r²SCAN-D4 against ωB97M-V": {"on_each_member's_sign": {"agree": 3, "disagree": 0}, "on_each_pair's_order": {"agree": 3, "disagree": 0}, "mean_difference": -0.0667, "mean_absolute_difference_as_percent_of_the_mean_size": 2.2, "mean_absolute_difference_in_changes_between_members_as_percent_of_their_mean_size": 5.4}, "B2GP-PLYP-D3(BJ) against ωB97M-V": {"on_each_member's_sign": {"agree": 3, "disagree": 0}, "on_each_pair's_order": {"agree": 3, "disagree": 0}, "mean_difference": 0.0467, "mean_absolute_difference_as_percent_of_the_mean_size": 0.8, "mean_absolute_difference_in_changes_between_members_as_percent_of_their_mean_size": 2.6}}}, {"quantity": "the adiabatic electron affinity, in eV", "methods_and_checks": ["Single points in PySCF, in a triple-zeta basis with diffuse functions (quadruple zeta for CCSD(T)), on ωB97X-D3(BJ) structures, with a shared spin–orbit shift and, unless the value is vertical, zero-point energy. A member may never have been made. Each ion has the lowest form that any start reached. Other isomers weren't searched for, and may lie lower. The check that follows covers only the members that are marked as within it. On 36 measured adiabatic electron affinities of transition metals' compounds (mostly oxides and carbonyls, with only two halides), ωB97M-V is off by a mean of 0.20 eV (9.8%), which passes the limit of 12% that was set beforehand, as do its trends."], "members": [{"member": "Ti(CF3)4", "ωB97M-V": 4.13, "PBE0-D3(BJ)": 3.83, "r²SCAN-D4": 3.5, "B2GP-PLYP-D3(BJ)": 3.95}, {"member": "Ti(CF3)Cl3", "ωB97M-V": 3.3, "PBE0-D3(BJ)": 3.05, "r²SCAN-D4": 2.69, "B2GP-PLYP-D3(BJ)": 2.92}, {"member": "TiCl4", "note": "ωB97M-V is 0.38 eV from CCSD(T) for this value, so the main value is unsure. CCSD(T) is unsure, since its triples move it by 0.69 eV for this value.", "ωB97M-V": 3.11, "PBE0-D3(BJ)": 2.84, "r²SCAN-D4": 2.45, "B2GP-PLYP-D3(BJ)": 2.64, "CCSD(T)": 2.73}], "agreement": {"margin": 0.05, "all methods": {"on_each_member's_sign": {"agree": 3, "disagree": 0}, "on_each_pair's_order": {"agree": 3, "disagree": 0}}, "PBE0-D3(BJ) against ωB97M-V": {"on_each_member's_sign": {"agree": 3, "disagree": 0}, "on_each_pair's_order": {"agree": 3, "disagree": 0}, "mean_difference": -0.273, "mean_absolute_difference_as_percent_of_the_mean_size": 7.8, "mean_absolute_difference_in_changes_between_members_as_percent_of_their_mean_size": 4.9}, "r²SCAN-D4 against ωB97M-V": {"on_each_member's_sign": {"agree": 3, "disagree": 0}, "on_each_pair's_order": {"agree": 3, "disagree": 0}, "mean_difference": -0.633, "mean_absolute_difference_as_percent_of_the_mean_size": 18.0, "mean_absolute_difference_in_changes_between_members_as_percent_of_their_mean_size": 4.9}, "B2GP-PLYP-D3(BJ) against ωB97M-V": {"on_each_member's_sign": {"agree": 3, "disagree": 0}, "on_each_pair's_order": {"agree": 3, "disagree": 0}, "mean_difference": -0.343, "mean_absolute_difference_as_percent_of_the_mean_size": 9.8, "mean_absolute_difference_in_changes_between_members_as_percent_of_their_mean_size": 28.4}}}, {"quantity": "the peak of the total cross section for ionisation by electrons, in Å²", "methods_and_checks": ["The binary-encounter-Bethe (BEB) model, on PySCF's Hartree–Fock orbitals with its threshold moved to DFT's ionisation energy, or on G₀W₀'s levels from ωB97X-D3(BJ). Both have core potentials beyond Ne. On 1 measured peak cross section of a transition metal's compound, BEB on Hartree–Fock's levels is off by 0.30 Å² (2.0%), but that is too few to judge."], "members": [{"member": "Ti(CF3)4", "BEB on Hartree–Fock's levels": 18.6, "BEB on G₀W₀'s levels": 23.0}, {"member": "Ti(CF3)Cl3", "BEB on Hartree–Fock's levels": 15.1, "BEB on G₀W₀'s levels": 17.7}, {"member": "TiCl4", "BEB on Hartree–Fock's levels": 14.7, "BEB on G₀W₀'s levels": 16.5}], "agreement": {"BEB on G₀W₀'s levels against BEB on Hartree–Fock's levels": {"on_each_member's_sign": {"agree": 3, "disagree": 0}, "on_each_pair's_order": {"agree": 3, "disagree": 0}, "mean_difference": 2.93, "mean_absolute_difference_as_percent_of_the_mean_size": 18.2, "mean_absolute_difference_in_changes_between_members_as_percent_of_their_mean_size": 66.7}}}, {"quantity": "the mean static electronic polarisability, in Å³", "methods_and_checks": ["ωB97M-V without its VV10 term, in PySCF, with all electrons in x2c-TZVPPall and diffuse functions. The polarisability is the electronic part alone, from the dipole in small static fields. The check that follows covers only the members that are marked as within it. On 16 measured polarisabilities (of hydrides, halides, three metallocenes and OsO4), ωB97M-V is off by a mean of 0.31 Å³ (3.6%), which passes the limit of 6% that was set beforehand, as do its trends."], "members": [{"member": "Ti(CF3)4", "ωB97M-V": 16.0}, {"member": "Ti(CF3)Cl3", "ωB97M-V": 14.2}, {"member": "TiCl4", "ωB97M-V": 13.9}]}]}